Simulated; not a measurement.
{"formula": "Nb3Fe8Cu", "space_group": "R3m", "property": "orbital make-up of the electronic states", "method": {"name": "r²SCAN, with Löwdin's projections of the states", "program": "our DFT code", "known_error": "In our tests on 61 crystals, our DFT code and VASP agreed within 0.05 eV on a centre and 1 point on a share nine times in ten, but another choice of orbitals often changes a share by 10 to 60% of itself, and typically moves a centre by 0.1 eV, or by 0.3 for an early metal's d and 0.7 for a metal's p."}, "notes": ["Our DFT code projects the states on free atoms' orbitals, made orthogonal by Löwdin's method, and our own script averages over energy, so counts and shares are approximate.", "A shell's centre is the mean energy of the middle 80% of its filled states, over all its element's atoms, and its marks are the means around their 10% and 90% points. Its count includes its share of the bonds, so a formally empty shell has one too.", "Energies are from the Fermi level, and states are counted down to −12 eV, or −17 for Nb 4d. A shell may have gaps between its marks, so its centre is a mean and needn't be a level. Weight in a distant band can pull a mark far out, and the centre too.", "Densities of states are of both spins, and are converged to about 5%, except beside narrow peaks and in dips. Those at the Fermi level are averaged over about 0.1 eV, so beside a steep edge they take in its tail.", "The rest of the states lies in shells that aren't named, such as most elements' outer s, or in no orbital, as between the atoms. Most metals' empty p shells aren't projected on, so their neighbours' counts and shares take in part of that weight.", "The remaining notes are on the crystal's structure and ground state.", "r²SCAN puts the magnetic metals Cr, Fe and Co too low in energy beside many of their compounds, so one that has been made can seem unstable, most of all where that element is among its competing phases.", "r²SCAN can give a metal moments that are too large, or that the real one lacks, and can choose the wrong order."], "structure": {"cell": {"a": 4.811, "c": 23.656}, "sites": [["Nb", "3a", 0, 0, 0], ["Nb", "3a", 0, 0, 0.1271], ["Nb", "3a", 0, 0, 0.5073], ["Fe", "3a", 0, 0, 0.3149], ["Fe", "3a", 0, 0, 0.8146], ["Fe", "9b", 0.1663, 0.8337, 0.3976], ["Fe", "9b", 0.1673, 0.8327, 0.8988], ["Cu", "3a", 0, 0, 0.6281]], "relaxed_in": "r²SCAN", "starting_structure": "a calculated one from the Alexandria database"}, "values": {"filled_shells": {"Nb 4d": {"electrons_per_atom": 4.4, "centre_eV": -2.56, "lower_mark_eV": -4.8, "upper_mark_eV": -0.5}, "Fe 3d": {"electrons_per_atom": 6.8, "centre_eV": -2.58, "lower_mark_eV": -4.5, "upper_mark_eV": -0.9}, "Cu 3d": {"electrons_per_atom": 9.7, "centre_eV": -2.93, "lower_mark_eV": -4.0, "upper_mark_eV": -1.8}}, "states_at_the_fermi_level_per_eV_per_atom": 0.79, "mean_states_per_eV_per_atom_in_ranges_from_the_fermi_level": {"−1.5 to 0 eV": 1.03, "−0.3 to 0 eV": 0.72, "0 to 0.3 eV": 0.87, "0 to 1.5 eV": 0.85}, "shares_at_the_fermi_level_percent": {"Fe 3d": 51, "Nb 4d": 37, "Cu 3d": 1, "the rest": 10}, "states_at_the_fermi_level_per_eV_per_atom_of_its_element": {"Nb 4d": 1.18, "Fe 3d": 0.61, "Cu 3d": 0.14}}, "ground_state": {"method": "r²SCAN", "program": "our DFT code", "energy_above_hull_meV_per_atom": 54, "magnetic_order": "ferrimagnetic"}, "notes_on_the_results": {"notes": ["Within 1.5 eV of the Fermi level the density of states, per eV and atom and averaged over about 0.1 eV, is highest (1.78) at the lower end of that range. Within 1.5 eV of the Fermi level it is lowest (0.64) at −0.15 eV."]}, "run_times": {"this_property": ["Our DFT code, r²SCAN single point with density of states (12 atoms, 9×9×9 k-mesh, 16×16×16 k-mesh for the density of states, spin-polarised): 3.2 min on 16 vCPUs (AMD EPYC)."]}}